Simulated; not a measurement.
{"fragment": "CpH", "formula": "C5H6", "abbreviations": {"CpH": "cyclopentadiene, C5H6"}, "face": "Mo(321)", "about": "Part of a network of reactions for the thermal atomic layer deposition of Mo on itself. The slab was cut from the crystal at rev-vdW-DF2's lattice (a = 3.149 Å), and is 8.2 Å thick, with its lowest 45% of atoms held. It has narrow (110) terraces, between close-packed steps. In rev-vdW-DF2's tests of this slab with Cl, CO and an adatom, a finer k-mesh than the energies' moved an energy of adsorption by up to 0.02 eV (0.9%), a wider cell (where the site was the same) by 0.010 eV (0.5%), and more held layers by 0.007 eV (0.4%), where the percentages are of those energies' mean size.", "method": "Plane-wave PAW DFT. rev-vdW-DF2 made the structures and vibrations, from starts that learned potentials proposed, and r²SCAN+rVV10, optB88-vdW and RPBE are single points on those structures. optB88-vdW is close kin to rev-vdW-DF2, so their agreement shows little, and RPBE has no dispersion, so it binds large fragments too weakly. A star marks what is adsorbed. Each fragment is alone in its cell on a clean face, where a film that grows is crowded and rough. Energies are electronic, with no zero-point energy unless they say so. The slab is Mo66, with its lowest 30 atoms held, in a cell of 1.11 nm² by 25 Å, with a dipole correction. Its k-mesh is 2×2 shifted for structures and 3×3 for energies, which are extrapolated from a Gaussian smearing of 0.2 eV. Each energy had a search for lower electronic states. rev-vdW-DF2's also tested for a magnet, and the other methods have spin only where it found one. Free molecules and solids were relaxed in rev-vdW-DF2 too, in cells and meshes of their own, and each method has one cutoff for them and the slab. Atoms count as bonded within 1.22 times the sum of their covalent radii plus 0.1 Å, and hollows of different stacking aren't told apart. Wavenumbers are with the slab held still, so by the reduced mass the stretch of a bond to one of its atoms is too low, by up to about half where that atom is much the lighter.", "search": "The learned potential PET-MAD relaxed 112 starts, which were made by docking it at random sites. It then tried 96 changes to the lowest. Another learned potential relaxed 144 more starts. DFT relaxed 5 of the proposed structures.", "known_errors": ["Against 9 binding energies of H, O and small molecules on Ru, Rh and Ir, derived from measurements, the mean absolute error was 0.33 eV (29% of the mean size) in rev-vdW-DF2, 0.49 (43%) in r²SCAN+rVV10, 0.33 (29%) in optB88-vdW and 0.29 (25%) in RPBE. In rev-vdW-DF2, all of them were too strong. RPBE's error is mostly that of NH₃ and two alkanes, which it binds too weakly or not at all. In rev-vdW-DF2, 7 differences between them of over 0.2 eV (0.61 on average) were 25% off, and 100% had the right sign. So rev-vdW-DF2 missed our pass mark (0.2 eV and 25%, with differences under 50% off and 85% right in sign). Trends between faces are barely tested. No measured case had a halogen, a precursor or a large ligand, or was on Mo or a compound.", "A random 75 early fragments were searched again, about three times as hard and from another seed. In rev-vdW-DF2 that found a state over 0.1 eV lower (3% of a mean formation energy) in 6 of them, by at most 0.8 eV. The larger ones among them had had about 50 to 65 starts on PET-MAD, where later ones have 112."], "first_starts_that_became_something_else_on_PET-MAD": {"cyclo[CCHCH2CHCH]* + H*": 2, "cyclo[CCH2CHCHCH]* + H*": 2}, "adsorption_energy_eV": {"reaction": "CpH(g) → CpH*", "rev-vdW-DF2": -2.61, "r²SCAN+rVV10": -2.95, "optB88-vdW": -2.48, "RPBE": -1.41, "range": "1.54 eV, 65% of their mean size (0.47 eV without RPBE)", "signs": "agree"}, "formation_energy_eV": {"reaction": "5 CH4(g) → CpH* + 7 H2(g)", "rev-vdW-DF2": 3.39, "r²SCAN+rVV10": 3.82, "optB88-vdW": 3.5, "RPBE": 5.09, "range": "1.70 eV, 43% of their mean size (0.43 eV without RPBE)", "signs": "agree"}, "desorption": {"about": "Whole, by detailed balance with an ideal gas, assuming that every collision sticks with no barrier, on 15 sites a nm². It may react sooner. The adsorbate's atoms vibrate harmonically on a rigid slab, with imaginary modes and those under 50 cm⁻¹ raised to that, which understates the entropy of what is loosely bound.", "°C": [200, 300, 400], "rev-vdW-DF2_zero_point_change_on_adsorbing_eV": -0.03, "free_energy_of_adsorption_at_10_Pa_eV": {"rev-vdW-DF2": [-1.31, -1.04, -0.77], "r²SCAN+rVV10": [-1.65, -1.37, -1.1], "optB88-vdW": [-1.18, -0.9, -0.63], "RPBE": [-0.11, 0.16, 0.43]}, "log10_rate_constant_per_s": {"rev-vdW-DF2": [-10.0, -5.2, -1.8], "r²SCAN+rVV10": [-13.6, -8.1, -4.3], "optB88-vdW": [-8.5, -4.0, -0.8], "RPBE": [2.8, 5.4, 7.2], "range": [16.4, 13.5, 11.5], "range_without_RPBE": [5.1, 4.1, 3.5]}}, "in_rev-vdW-DF2": {"bonded": "C to 1 Mo; C to 2 Mo (×3)", "bonds_to_the_slab_Å": {"C1–Mo(s)": [2.25], "C3–Mo(s)": [2.22, 2.64], "C5–Mo(s)": [2.31, 2.54], "C10–Mo(s)": [2.33, 2.57]}, "own_bonds_Å": {"C1–C3": 1.44, "C3–C5": 1.47, "C5–C7": 1.53, "C1–C10": 1.46, "C7–C10": 1.53}, "bader_charge_e": -0.81, "bader_charges_e": {"C1": -0.15, "C3": -0.25, "C5": -0.28, "C7": 0.06, "C10": -0.29}, "work_function_eV": {"clean": 4.45, "with_it": 4.02}, "d_band_centre_of_the_bonded_atoms_when_clean_eV": -0.16, "largest_move_of_a_slab_atom_Å": 0.15, "wavenumbers_cm-1": "74 110 127 258 323 341 452 558 647 698 739 763 845 859 890 916 959 966 988 1002 1078 1146 1207 1231 1290 1322 1428 2824 2855 2864 2902 2931 3127", "poses_and_their_eV_above_it_on_the_structures_mesh": [["C to 1 Mo; C to 2 Mo (×3)", 0.0], ["C to 1 Mo (×3); C to 2 Mo (×2)", 0.03], ["C to 2 Mo (×3); C to 1 Mo (×2); H to 1 Mo", 0.16], ["C to 2 Mo (×4); C to 1 Mo", 0.17], ["C to 3 Mo (×2); H to 1 Mo (×2); C to 1 Mo (×2)", 0.28]], "structure_Å": "C1 0.00 0.00 2.32; H2 0.79 0.70 2.60; C3 0.17 -1.40 2.04; H4 1.05 -2.01 2.32; C5 -1.16 -1.93 1.70; H6 -1.32 -3.03 1.73; C7 -2.19 -0.98 2.33; H8 -3.17 -0.99 1.82; H9 -2.37 -1.19 3.40; C10 -1.40 0.33 2.11; H11 -1.78 1.29 2.50; Mo(s) -0.40 -0.40 0.14; Mo(s) 1.64 -2.27 0.04; Mo(s) -1.35 -2.74 -0.70; Mo(s) -2.35 1.50 0.04"}, "run_times": ["a search for a fragment's poses with the learned potential PET-MAD (77 atoms): 459 s on 16 vCPUs (Intel Xeon).", "relaxations with a learned potential, and not DFT (77 atoms): 19 s on one shared H100.", "rev-vdW-DF2 relaxation of a slab, 6 runs (66 to 77 atoms): 29 to 282 s each on 16 vCPUs (AMD EPYC, Intel Xeon).", "rev-vdW-DF2 single point on a slab, with a search for lower electronic states, 4 runs (66 to 77 atoms): 16 to 932 s each on 16 vCPUs (AMD EPYC, Intel Xeon).", "r²SCAN+rVV10 single point on a slab, with a search for lower electronic states, 2 runs (66 to 77 atoms): 117 to 254 s each on 16 vCPUs (AMD EPYC).", "optB88-vdW single point on a slab, with a search for lower electronic states, 2 runs (66 to 77 atoms): 36 to 59 s each on 16 vCPUs (AMD EPYC).", "RPBE single point on a slab, with a search for lower electronic states, 2 runs (66 to 77 atoms): 34 to 50 s each on 16 vCPUs (AMD EPYC).", "rev-vdW-DF2 force constants of an adsorbate by finite differences in the DFT code, 2 runs (77 atoms): 591 to 955 s each on 16 vCPUs (AMD EPYC, Intel Xeon)."]}